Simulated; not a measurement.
{"formula": "Sc2Cr4Co3C3", "space_group": "C2/c", "property": "electric field gradients and quadrupole couplings", "method": {"name": "r²SCAN", "program": "dft", "known_error": "In our tests on 74 crystals, none a known magnet or with a U, 83 quadrupole couplings lay typically 10% from the measured ones, but small ones can be far off, and in four salts with nearly degenerate d orbitals Fe's Mössbauer splittings were mostly 1.6 to 3 times too large."}, "notes": ["The gradients are for atoms at rest. Vzz is the tensor's principal value of largest size. A coupling is the size of eQVzz/h, for the isotope's tabulated quadrupole moment Q (Stone, IAEA, INDC(NDS)-0833, 2021). A site's number counts its element's sites in the structure's order.", "The gradients are those of the magnetic state, whose order, uneven filling of the orbitals or slight distortion can give a site a gradient or an asymmetry that the structure's symmetry forbids. Where it makes a site's atoms differ, the largest is given. An NQR line leaves out the hyperfine field of that order, which would split it.", "The remaining notes are on the crystal's structure and ground state.", "r²SCAN puts the magnetic metals Cr, Fe and Co too low in energy beside many of their compounds, so one that has been made can seem unstable, most of all where that element is among its competing phases.", "r²SCAN can give a metal moments that are too large, or that the real one lacks, and can choose the wrong order."], "caution": "Some of these results are doubtful; see the notes after them.", "values": {"sites": {"Sc": {"Vzz_1e21_V_per_m2": 2.16, "asymmetry": 0.46, "Vzz_axis": "at 55° to its shortest bond (to C)", "isotope": "45Sc", "quadrupole_coupling_size_MHz": 11.5, "highest_NQR_line_MHz": 2.41}, "Cr1": {"Vzz_1e21_V_per_m2": -0.85, "asymmetry": 0.89, "isotope": "53Cr", "quadrupole_coupling_size_MHz": 3.08, "highest_NQR_line_MHz": 1.73}, "Cr2": {"Vzz_1e21_V_per_m2": 0.82, "asymmetry": 0.95, "isotope": "53Cr", "quadrupole_coupling_size_MHz": 2.97, "highest_NQR_line_MHz": 1.7}, "Co1": {"Vzz_1e21_V_per_m2": 5.16, "asymmetry": 0.09, "isotope": "59Co", "quadrupole_coupling_size_MHz": 52.4, "highest_NQR_line_MHz": 11.2}, "Co2": {"Vzz_1e21_V_per_m2": 5.32, "asymmetry": 0.11, "isotope": "59Co", "quadrupole_coupling_size_MHz": 54.1, "highest_NQR_line_MHz": 11.6}, "C1": {"Vzz_1e21_V_per_m2": 1.31, "asymmetry": 0.41}, "C2": {"Vzz_1e21_V_per_m2": -0.88, "asymmetry": 0.5}}}, "structure": {"cell": {"a": 8.743, "b": 5.074, "c": 12.867, "beta": 103.97}, "sites": [["Sc", "8f", 0.0375, 0.0805, 0.879], ["Cr", "8f", 0.1111, 0.4051, 0.0799], ["Cr", "8f", 0.2283, 0.4215, 0.4203], ["Co", "4e", 0, 0.4192, 0.25], ["Co", "8f", 0.2491, 0.1641, 0.2503], ["C", "4c", 0.25, 0.25, 0], ["C", "8f", 0.0871, 0.2619, 0.4999]], "relaxed_in": "r²SCAN", "starting_structure": "a calculated one from the Open Quantum Materials Database"}, "ground_state": {"method": "r²SCAN", "program": "dft", "energy_above_hull_meV_per_atom": 75, "magnetic_order": "ferromagnetic"}, "notes_on_the_results": {"notes": ["At Cr1, Cr2, Co1, Co2, C1 and C2, a coarser mesh of k-points may change the gradient by up to a quarter, or by 0.04 × 10²¹ V/m² where it is small.", "Where the asymmetry is near 1, Vzz's sign and axis say little."]}, "run_times": {"this_property": ["r²SCAN single point with electric field gradients, 2 runs (24 atoms, spin-polarised): 69 s (300 k-points) and 7.2 min (672 k-points) on 16 vCPUs."]}}